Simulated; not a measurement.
{"formula": "IrIn2Ga", "space_group": "I4_1/amd", "property": "band gap under pressure", "method": {"name": "r²SCAN, from cells of slightly less and more volume with the shape and atoms relaxed, at 0 K", "program": "dft", "known_error": "In our tests of r²SCAN on nine mostly stiff crystals without moments, the gap's dE/d ln V was on average 1.0 eV from the measured one and its dE/dP 7 meV per GPa, though a soft crystal's error per GPa can be many times that."}, "notes": ["The slopes leave out spin–orbit coupling, which can change them.", "The remaining notes are on the crystal's structure and ground state.", "In an intermetallic compound, boride, carbide or silicide of a transition metal, the gap in r²SCAN can be too wide as well as too narrow."], "caution": "Some of these results are doubtful; see the notes after them.", "values": {"gap_slope_with_pressure_meV_per_GPa": -12.6, "gap_slope_with_log_volume_eV": 0.9, "least_direct_gap_slope_with_log_volume_eV": 1.61, "hydrostatic_bulk_modulus_GPa": 71.2}, "structure": {"origin_choice": 2, "cell": {"a": 10.023, "c": 4.784}, "sites": [["Ir", "4a", 0, 0.75, 0.125], ["In", "8c", 0, 0, 0], ["Ga", "4b", 0, 0.25, 0.375]], "relaxed_in": "r²SCAN", "starting_structure": "a calculated one from the Alexandria database"}, "ground_state": {"method": "r²SCAN", "program": "dft", "energy_above_hull_meV_per_atom": 83, "band_gap_eV": 0.42, "band_gap_with_spin_orbit_eV": 0.48, "magnetic_order": "none"}, "notes_on_the_results": {"notes": ["With 2% less and more volume (steps of 0.02 in ln V), and the shape and atoms relaxed, the pressure changes by +1.49 and −1.35 GPa, which is a bulk modulus of 71.2 GPa. Each 1% of volume changes a by 0.36% and c by 0.29%.", "The r²SCAN gap changes by −19 meV when squeezed and by +17 meV when stretched, so dE/d ln V is 0.90 eV and dE/dP is −12.6 meV per GPa.", "The least direct gap changes by −33 meV when squeezed and by +32 meV when stretched, so its dE/d ln V is 1.61 eV and its dE/dP is −22.7 meV per GPa.", "A slope of under 1 eV in the volume is within the method's error, so even its sign is unsure."]}, "run_times": {"this_property": ["r²SCAN relaxation in a fixed cell, 5 runs (8 atoms, 160 k-points, 1 step): 9 to 12 s each on 4 vCPUs, summing to 54 s.", "r²SCAN single point with band energies, 3 runs (8 atoms, bands at 35 k-points): from 11 s (81 k-points) to 13 s (160 k-points) on 4 vCPUs (AMD EPYC), summing to 35 s.", "Together these used 5.9 vCPU-minutes."]}}